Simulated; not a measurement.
{"formula": "Pd4Cu3As2", "space_group": "P-3m1", "property": "plasma frequency and Fermi velocity", "method": {"name": "r²SCAN", "program": "The DFT code and BoltzTraP2 26.3.1", "known_error": "In our tests on 28 metals, its plasma frequencies missed the measured ones by 13% in the median and were mostly too high, most of all in the magnets Fe and FeSn, at 1.7 and 2.6 times the measured."}, "notes": ["BoltzTraP2 interpolated the bands from 1132 irreducible k-points. The sums over the Fermi surface are at 300 K, without spin–orbit coupling. The plasma frequency is Drude's, unscreened. All electrons are taken to have one mean free path λ, which isn't calculated. Correlations that make electrons heavier are left out."], "values": {"plasma_frequency_eV": 5.3, "rms_fermi_velocity_1e5_m_per_s": 7.04, "resistivity_times_mean_free_path_1e-16_ohm_m2": 12.5, "lowest_plasma_frequency_eV": 3.36, "highest_plasma_frequency_eV": 6.05, "resistivity_times_mean_free_path_along_best_axis_1e-16_ohm_m2": 9.69, "resistivity_times_mean_free_path_along_worst_axis_1e-16_ohm_m2": 29.9}, "structure": {"cell": {"a": 4.234, "c": 8.172}, "sites": [["Pd", "2c", 0, 0, 0.3316], ["Pd", "2d", "1/3", "2/3", 0.128], ["Cu", "1a", 0, 0, 0], ["Cu", "2d", "1/3", "2/3", 0.4863], ["As", "2d", "1/3", "2/3", 0.7916]], "relaxed_in": "r²SCAN", "starting_structure": "a calculated one from the Alexandria database"}, "ground_state": {"method": "r²SCAN", "program": "dft", "energy_above_hull_meV_per_atom": 76, "magnetic_order": "none"}, "notes_on_the_results": {"notes": ["The plasma frequency is 6.05 eV in the ab plane and 3.36 along c, with a root mean square of 5.30. On their own k-mesh, these sums have 0.31 states per eV and atom at the Fermi level.", "The resistivity times λ is 9.69 × 10⁻¹⁶ Ω m² in the ab plane and 29.9 along c, with a harmonic mean of 12.5.", "The remaining notes are on the crystal's structure and ground state.", "The crystal's relaxation began in space group C2/m with 9 atoms in the primitive cell, and ended within 0.03 Å of the higher symmetry of space group P-3m1."]}, "run_times": {"this_property": ["r²SCAN single point with band energies, 6 runs (9 atoms, 324 k-points): from 11 s (bands at 168 k-points) to 20 s (bands at 566 k-points) on 16 vCPUs (AMD EPYC), summing to 93 s.", "BoltzTraP2, band interpolation and Boltzmann transport, 3 runs (9 atoms, 6 bands): from 7 s (168 irreducible k-points) to 9 s (1,132 irreducible k-points) on 4 vCPUs (Intel Xeon), summing to 23 s.", "Together these used 26 vCPU-minutes."]}}